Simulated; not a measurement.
{"formula": "Rb2CeNpS4", "space_group": "P2/m", "property": "effective masses", "method": {"name": "r²SCAN+rVV10 without spin–orbit coupling or phonons, as the bare bands' conductivity masses, averaged over each edge's carriers at 300 K", "program": "The DFT code and BoltzTraP2 26.3.1"}, "notes": ["A carrier's mass is the harmonic mean over directions.", "The distance to the next band is the least at one k-point, among the states within 0.1 eV of the edge.", "The masses are averaged over magnetic domains.", "The moments are held in their order, which a real crystal may have lost at 300 K. Another order, even of nearly the same energy, can halve or double a heavy mass.", "Values are capped at 50 mₑ. A heavier mass is only rough, and the interpolation's noise can make it far too light.", "In reality an actinide's 5f bands are much changed by spin–orbit coupling and by correlation, which are left out, so the figures for any edge that is made of them are only a rough guide.", "The remaining notes are on the crystal's structure and ground state.", "r²SCAN leaves the 4f electron of trivalent Ce at the Fermi level, which can make an insulator a metal. A partly filled 4f shell has several states in r²SCAN, and a calculation can end in one that is up to 0.1 eV per atom above the lowest.", "A partly filled 5f shell has several states in r²SCAN, and a calculation can end in one that is up to 0.1 eV per atom above the lowest, with another gap and another ranking of the magnetic orders.", "The ground state's moments on neptunium are the spins alone, without the orbital moments that spin–orbit coupling brings. The real moments on neptunium, and their order, may be quite different, or they may vanish.", "r²SCAN puts the filled 5f levels of neptunium too high and the empty ones too low, so the real gap may be much wider than r²SCAN's.", "r²SCAN+rVV10 can choose the wrong magnetic order, or give one to a crystal that really has none."], "caution": "Some of these results are doubtful; see the notes after them.", "structure": {"cell": {"a": 7.289, "b": 4.211, "c": 7.969, "beta": 107.73}, "sites": [["Rb", "1a", 0, 0, 0], ["Rb", "1e", 0.5, 0.5, 0], ["Ce", "1f", 0, 0.5, 0.5], ["Np", "1g", 0.5, 0, 0.5], ["S", "2m", 0.2362, 0, 0.6988], ["S", "2n", 0.271, 0.5, 0.3032]], "relaxed_in": "r²SCAN+rVV10", "starting_structure": "a calculated one from the Alexandria database"}, "values": {"electron_mass_mₑ": 0.76, "electron_masses_by_direction_mₑ": {"at 15° from [10−1]": 0.66, "along b": 0.8, "at 10° from [101]": 0.83}, "electron_density_of_states_mass_mₑ": 0.99, "effective_density_of_conduction_states_at_300_K_per_cm3": 2.5e+19, "distance_to_the_next_conduction_band_of_its_spin_eV": 0.02, "hole_mass_mₑ": "over 50", "hole_masses_by_direction_mₑ": {"at 5° from a": "over 50", "along b": "over 50", "at 5° from the normal to the ab plane": "over 50"}, "hole_density_of_states_mass_mₑ": 25, "effective_density_of_valence_states_at_300_K_per_cm3": 3.1e+21, "distance_to_the_next_valence_band_of_its_spin_eV": 0.41}, "ground_state": {"method": "r²SCAN+rVV10", "program": "dft", "energy_above_hull_meV_per_atom": 0, "magnetic_order": "antiferromagnetic"}, "notes_on_the_results": {"notes": ["Holes: 180 mₑ at 5° from a, 380 along b and 880 at 5° from the normal to the ab plane, with a harmonic mean of 330. Their density-of-states mass, with all bands and valleys, is 24.6 mₑ. At the edge's own wavevector, the next band of its spin lies 0.47 eV lower. Among the states within 0.1 eV of the edge, that vertical distance falls to about 0.41 eV.", "The gap of these bands, 0.78 eV, is well under HSE06's, 2.10, so their edges may be other states than the real ones, or have other shapes.", "The conduction band may be cerium's 4f, which r²SCAN misplaces.", "The magnetic cell is twice as large as the crystal's primitive cell. That folds the bands, so the next band can be the same one, brought from another wavevector.", "The remaining notes are on the crystal's structure and ground state.", "A further run with spin–orbit coupling ended with markedly other moments than the ground state's, which may or may not be the coupling's doing."], "on_the_method": {"known_error": "We have no test on magnets or on bands as narrow as its holes', whose masses depend strongly on the functional, and whose real carriers often hop as small polarons."}}, "run_times": {"this_property": ["r²SCAN+rVV10 single point with band energies, 5 runs (16 atoms, 96 k-points, spin-polarised): from 6.6 min (bands at 61 k-points) to 15 min (bands at 320 k-points) on 16 vCPUs, summing to 57 min.", "BoltzTraP2, band interpolation and Boltzmann transport (16 atoms, 18 bands, 540 irreducible k-points): 9 s on 4 vCPUs (AMD EPYC).", "Together these used 15 vCPU-hours."]}}